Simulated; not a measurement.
{"property": "migration barrier, by several methods", "host": "ZnS", "host_structure": "zinc-blende", "defect": "interstitial Ga", "charge": 3, "unpaired_electrons": 0, "definition": "The highest point of the lowest path that was found on which the guest can travel without end in at least one direction, counted from the defect's lowest form (a form is a relaxed local minimum), at a fixed charge and spin. As for diffusion in equilibrium, the path needn't pass through that form, though a guest that starts there has to get out of it first. The guest may take a host atom's site while that atom stays beside it (within 3.3 Å for the lowest form, unless the path has a lower one, and about 4.7 Å on the way, or 0.3 Å more in the larger cell). It leaves out the energy to form the defect, and any trapping at others. That path is r²SCAN's, for travel in all three dimensions. A rough first look in r²SCAN tried the charges +3 and +1. This one was taken as the lowest of those over part of the gap. It needn't be the stable one at a given Fermi level.", "in_every_method": "The structures are r²SCAN's, in fixed supercells on the host's r²SCAN lattice, and the other methods' values are at those. A method shares the doubts of those that it builds on. There is no zero-point, thermal or spin–orbit term, and the two functionals have no added dispersion term. The values are for supercells with no spin polarisation, and a state with opposite moments on two parts of the defect can be lower. A charged cell has a uniform background, and no correction, which would nearly cancel in a barrier.", "check_against_measurements": "Only the two functionals were set against measurements of anything like this defect. The search can miss a lower form or path, which no later method would mend, and a measured barrier can include trapping or be along a harder direction.", "methods": [{"method": "r²SCAN", "program": "dft", "how": "Plane-wave PAW DFT, on the host's r²SCAN lattice, with the supercell fixed and all atoms free. Forms were relaxed from many starts and joined by climbing-image elastic bands, in r²SCAN at 420 eV, in 64 sites with 2×2×2 k-points. The search then went on from its low forms and hops in 216 sites with one mean-value k-point. In all it took 74 relaxations and 46 bands in r²SCAN. r²SCAN's barrier is from single points on the deciding structures, at 520 eV with 2×2×2 k-points. Those runs were made earlier, and aren't among the times below.", "known_error": "It missed 10 loosely measured barriers of interstitials, most in nitrides, by 0.43 eV on average (at worst 1.15 too low).", "barrier_eV": 2.07}, {"method": "HSE06", "program": "dft", "how": "r²SCAN's value, plus the change from r²SCAN to HSE06 in self-consistent single points, in 64 sites at 520 eV with 2×2×2 k-points.", "known_error": "With its own structures it did about as well as r²SCAN on those.", "barrier_eV": 2.14}, {"method": "RPA+ on r²SCAN's orbitals", "program": "dft", "how": "r²SCAN's value, plus the change from r²SCAN to exact exchange with random-phase correlation and a local short-range correction, evaluated once on r²SCAN's orbitals. That is for the whole cell of 64 sites at 500 eV, without the cores' correlation, at the one k-point (½, ½, 0).", "known_error": "It wasn't checked on this sort of defect, and was no nearer than r²SCAN to other guests' measured barriers. Another k-point moved its change by up to 0.24 eV in a test with a small gap, and by 0.03 or less in four others.", "barrier_eV": 2.17, "each_run_with_its_scf": ["16.6 minutes on 32 vCPUs, with 18 GiB", "14.5 minutes on 32 vCPUs, with 18 GiB"]}, {"method": "RPA+ on HSE06's orbitals", "program": "dft", "how": "HSE06's value, plus the change from HSE06 to exact exchange with random-phase correlation and a local short-range correction, evaluated once on HSE06's orbitals. That is for the whole cell of 64 sites at 500 eV, without the cores' correlation, at the one k-point (½, ½, 0).", "known_error": "It wasn't checked on this sort of defect, and was no nearer than r²SCAN to other guests' measured barriers. Other k-points moved its change by up to 0.05 eV in five hops in Si and Ge.", "barrier_eV": 2.18, "each_run_with_its_scf": ["20.6 minutes on 32 vCPUs, with 24 GiB", "20.4 minutes on 32 vCPUs, with 24 GiB"]}, {"method": "CCSD(T) embedded in RPA+", "program": "dft", "how": "The value in RPA+ on HSE06's orbitals, plus the change when coupled cluster with singles, doubles and perturbative triples replaces it for 84 electrons on and around 1 Ga, 1 Zn and 8 S, in the same cell and at the same k-point. It keeps about 8 to 11 virtual natural orbitals for each occupied one, with an MP2 correction for more. The rest of the crystal stays in RPA+.", "known_error": "It wasn't checked on this sort of defect, and was no nearer than r²SCAN to other guests' measured barriers. A larger region or more virtual orbitals moved it by up to 0.03 eV in five simple closed-shell hops.", "barrier_eV": 2.2, "each_run_with_its_scf_and_rpa": ["112.1 minutes on 60 vCPUs, with 51 GiB", "102.4 minutes on 60 vCPUs, with 51 GiB"]}], "warnings_in_those_runs": {"correlation_precision": "With these settings, the correlated method runs partly below double precision."}, "structures": {"about": "r²SCAN's places in the smaller cell, in Å, of the atoms near the change, at the minimum and then at the saddle, where like atoms are paired by nearness. The saddle needn't lie beside the minimum, so the arrows needn't show a single hop, and an atom's periodic image may be nearer to the guest than the place that is shown. A star marks CCSD(T)'s region.", "unit_cell_ang": [[5.389, 0.0, 0.0], [0.0, 5.389, 0.0], [0.0, 0.0, 5.389]], "supercell_ang": [[0.0, -10.778, 0.0], [-10.778, 0.0, 0.0], [0.0, 0.0, -10.778]], "atoms": ["Ga* 0.00 0.00 0.00 → -1.34 0.81 0.67", "Zn* 2.73 -2.73 2.72 → 0.77 -0.85 0.46", "S* 1.32 -1.32 -1.34 → 1.51 -1.52 -1.47", "S* -1.32 1.32 -1.32 → -1.47 1.47 -1.43", "S* -1.34 -1.32 1.32 → -1.33 -1.38 1.37", "S* 1.32 1.34 1.32 → 1.08 1.28 1.31", "S* 4.06 -4.06 4.06 → 4.05 -4.07 4.05", "S* 1.37 -4.05 1.36 → 1.41 -4.03 1.36", "S* 4.06 -1.36 1.36 → 4.05 -1.32 1.35", "S* 1.36 -1.37 4.05 → 1.37 -1.34 4.11", "S -4.03 1.34 1.37 → -3.77 1.31 1.32", "Zn -2.70 2.70 0.03 → -2.75 3.03 -0.12", "Zn 2.72 0.13 2.72 → 2.74 -0.06 2.80", "Zn 2.72 -5.58 2.71 → 2.74 -5.43 2.71", "Zn 2.72 -2.71 -0.13 → 2.87 -2.81 -0.03", "Zn 5.58 -2.72 2.72 → 5.35 -2.73 2.70", "Zn 2.72 -2.72 5.58 → 2.73 -2.74 5.43", "Zn -0.13 -2.72 2.71 → 0.18 -2.86 2.91", "Zn -2.70 0.03 2.73 → -2.78 0.01 3.05", "Zn -0.03 2.70 2.73 → -0.09 2.78 2.86"]}, "run_times": ["r²SCAN single point, in the DFT code, 2 runs (65 atoms): 20 to 21 s each on 16 vCPUs (AMD EPYC).", "HSE06 single point, in the DFT code, 2 runs (65 atoms): 95 to 114 s each on 16 vCPUs (AMD EPYC).", "RPA+ single point on r²SCAN's orbitals, in the DFT code, 2 runs (65 atoms): 875 to 1,000 s each on 32 vCPUs (AMD EPYC).", "RPA+ single point on HSE06's orbitals, in the DFT code, 2 runs (65 atoms): 1,229 to 1,239 s each on 32 vCPUs (AMD EPYC).", "CCSD(T) within RPA+ single point on HSE06's orbitals, in the DFT code, 2 runs (65 atoms): 6,145 to 6,730 s each on 60 vCPUs (Intel Xeon)."]}